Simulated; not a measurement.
{"material": "amorphous Mg₀.₇Y₀.₃O₁.₁₅ on 4H-SiC", "family": "amorphous insulators on GaN and silicon carbide", "design": {"channel": "4H-SiC", "host": "Mg", "guest": "Y", "share": 0.3, "nitrogen": 0}, "what": "one periodic stack of amorphous Mg₀.₇Y₀.₃O₁.₁₅ and 4H-SiC(0001), with two interfaces", "formula": "Mg37Y16C120H24O73Si120", "method": "Quenched from the melt with the learned potential PET-MAD, and partly relaxed in r²SCAN with the channel's inner planes held. The barriers use this stack's line-up, HSE06 edges for the channel, and dielectric-dependent PBE0 edges for the vibrating glass. The channel is two mirrored halves, whose backs are capped with hydrogen and face each other across a gap.", "check_against_measurements": {"summary": "Barriers for holes were compared with 18 photoemission values from three groups, mostly of simple oxides on GaN. A change of insulator within one group's values was 0.63 eV off, against 1.03 eV for predicting no change, but among the metal oxides alone it was hardly better than predicting no change. Barriers for electrons failed the same check (1.6 eV off, no better than no change), and oxynitrides, the interface's own dipole and the other properties are unchecked.", "properties": {"barrier for holes": {"bar": "missed, with an error in a change of 0.63 eV, where 0.5 was allowed and predicting no change gives 1.03", "least_change_taken_as_resolved": "0.65 eV"}}, "failed": {"barrier for electrons": "an error in a change of 1.63 eV, against a bar of 0.50 and 1.60 for predicting no change"}}, "known_limit": "Against 12 measured cases on GaN and SiC, ten of this method's conduction edges were within about 0.8 eV, as often high as low. MgO's was about 3 eV too low, and that of an oxide of Al and Ti 1.5 eV too high. So a change in the barrier for electrons between insulators was no better than predicting none.", "caveats": ["By our own rule, a cell is partly crystallised if its cations' strongest Bragg peak is over half a perfect crystal's. Glassy ones have 0.15 to 0.4 of it, and some lie between.", "The hybrid's gaps of these glasses can miss those of real films by about 2 eV either way. Silica's is 9.9 eV against a measured 8.9 (Afanas'ev and Stesmans, 2000), and MgO's barriers on GaN are 2.3 eV for holes and 0.1 for electrons, against a measured 1.2 and 2.8 (Supardan and colleagues, 2019)."], "why_null": "On GaN, this method put the conduction edge about 3 eV too low for MgO, and 1.5 eV too high for an oxide of Al and Ti, so it gives no barrier for electrons for insulators like those.", "quench_ps": 13.8, "partly_crystallised": false, "strongest_bragg_peak_of_the_cations": 0.234, "barriers_ev": {"electrons": null, "holes": 2.511}, "r2scan_gap_at_one_k_point_ev": 2.591, "largest_force_left_ev_angstrom": 0.117, "structure_from_learned_potential": {"lattice_angstrom": [[9.228, 5.328, 0.0], [-9.228, 5.328, 0.0], [0.0, 0.0, 46.197]], "sites_fractional": [["Si", 0.0004, 0.5016, 0.5936], ["Si", 0.1684, 0.8363, 0.5931], ["Si", 0.999, 0.0026, 0.5927], ["Si", 0.1673, 0.3387, 0.5929], ["Si", 0.3358, 0.6705, 0.5927], ["Si", 0.3338, 0.168, 0.5925], ["Si", 0.5015, 0.5041, 0.5931], ["Si", 0.6688, 0.8361, 0.5939], ["Si", 0.5021, 0.0029, 0.5937], ["Si", 0.6695, 0.3349, 0.5935], ["Si", 0.8335, 0.6682, 0.5939], ["Si", 0.8346, 0.1699, 0.5937], ["C", 0.1672, 0.6686, 0.5799], ["C", 0.335, 0.0018, 0.5796], ["C", 0.167, 0.1697, 0.5798], ["C", 0.3349, 0.503, 0.5794], ["C", 0.5027, 0.8366, 0.5799], ["C", 0.5019, 0.3359, 0.5802], ["C", 0.6684, 0.6696, 0.5799], ["C", 0.8333, 0.0026, 0.5797], ["C", 0.6679, 0.1686, 0.5798], ["C", 0.8344, 0.5023, 0.58], ["C", 0.0004, 0.8353, 0.5801], ["C", 0.0, 0.3357, 0.5796], ["Si", 0.1665, 0.6668, 0.5388], ["Si", 0.3337, 0.0001, 0.5386], ["Si", 0.1666, 0.1672, 0.5387], ["Si", 0.3336, 0.5005, 0.5386], ["Si", 0.5007, 0.834, 0.5388], ["Si", 0.5005, 0.3338, 0.5389], ["Si", 0.667, 0.6672, 0.5389], ["Si", 0.833, 0.0004, 0.5388], ["Si", 0.6669, 0.1669, 0.5388], ["Si", 0.8334, 0.5003, 0.5389], ["Si", 0.9998, 0.8334, 0.5389], ["Si", 0.9997, 0.3337, 0.5387], ["C", 0.1667, 0.5, 0.5252], ["C", 0.3333, 0.8333, 0.5252], ["C", 0.1667, 1.0, 0.5252], ["C", 0.3333, 0.3333, 0.5252], ["C", 0.5, 0.6667, 0.5252], ["C", 0.5, 0.1667, 0.5252], ["C", 0.6667, 0.5, 0.5252], ["C", 0.8333, 0.8333, 0.5252], ["C", 0.6667, 1.0, 0.5252], ["C", 0.8333, 0.3333, 0.5252], ["C", 0.0, 0.6667, 0.5252], ["C", 0.0, 0.1667, 0.5252], ["Si", 0.1667, 0.5, 0.4842], ["Si", 0.3333, 0.8333, 0.4842], ["Si", 0.1667, 1.0, 0.4842], ["Si", 0.3333, 0.3333, 0.4842], ["Si", 0.5, 0.6667, 0.4842], ["Si", 0.5, 0.1667, 0.4842], ["Si", 0.6667, 0.5, 0.4842], ["Si", 0.8333, 0.8333, 0.4842], ["Si", 0.6667, 1.0, 0.4842], ["Si", 0.8333, 0.3333, 0.4842], ["Si", 0.0, 0.6667, 0.4842], ["Si", 0.0, 0.1667, 0.4842], ["C", 0.1667, 0.6667, 0.4706], ["C", 0.3333, 0.0, 0.4706], ["C", 0.1667, 0.1667, 0.4706], ["C", 0.3333, 0.5, 0.4706], ["C", 0.5, 0.8333, 0.4706], ["C", 0.5, 0.3333, 0.4706], ["C", 0.6667, 0.6667, 0.4706], ["C", 0.8333, 0.0, 0.4706], ["C", 0.6667, 0.1667, 0.4706], ["C", 0.8333, 0.5, 0.4706], ["C", 0.0, 0.8333, 0.4706], ["C", 0.0, 0.3333, 0.4706], ["Si", 0.1667, 0.6667, 0.4297], ["Si", 0.3333, 0.0, 0.4297], ["Si", 0.1667, 0.1667, 0.4297], ["Si", 0.3333, 0.5, 0.4297], ["Si", 0.5, 0.8333, 0.4297], ["Si", 0.5, 0.3333, 0.4297], ["Si", 0.6667, 0.6667, 0.4297], ["Si", 0.8333, 0.0, 0.4297], ["Si", 0.6667, 0.1667, 0.4297], ["Si", 0.8333, 0.5, 0.4297], ["Si", 0.0, 0.8333, 0.4297], ["Si", 0.0, 0.3333, 0.4297], ["C", 1.0, 0.5, 0.4162], ["C", 0.1667, 0.8333, 0.4162], ["C", 0.0, 0.0, 0.4162], ["C", 0.1667, 0.3333, 0.4162], ["C", 0.3333, 0.6667, 0.4162], ["C", 0.3333, 0.1667, 0.4162], ["C", 0.5, 0.5, 0.4162], ["C", 0.6667, 0.8333, 0.4162], ["C", 0.5, 1.0, 0.4162], ["C", 0.6667, 0.3333, 0.4162], ["C", 0.8333, 0.6667, 0.4162], ["C", 0.8333, 0.1667, 0.4162], ["Si", 1.0, 0.5, 0.3752], ["Si", 0.1667, 0.8333, 0.3752], ["Si", 0.0, 0.0, 0.3752], ["Si", 0.1667, 0.3333, 0.3752], ["Si", 0.3333, 0.6667, 0.3752], ["Si", 0.3333, 0.1667, 0.3752], ["Si", 0.5, 0.5, 0.3752], ["Si", 0.6667, 0.8333, 0.3752], ["Si", 0.5, 1.0, 0.3752], ["Si", 0.6667, 0.3333, 0.3752], ["Si", 0.8333, 0.6667, 0.3752], ["Si", 0.8333, 0.1667, 0.3752], ["C", 0.1667, 0.6667, 0.3615], ["C", 0.3333, 0.0, 0.3615], ["C", 0.1667, 0.1667, 0.3615], ["C", 0.3333, 0.5, 0.3615], ["C", 0.5, 0.8333, 0.3615], ["C", 0.5, 0.3333, 0.3615], ["C", 0.6667, 0.6667, 0.3615], ["C", 0.8333, 0.0, 0.3615], ["C", 0.6667, 0.1667, 0.3615], ["C", 0.8333, 0.5, 0.3615], ["C", 0.0, 0.8333, 0.3615], ["C", 0.0, 0.3333, 0.3615], ["H", 0.1667, 0.6667, 0.3384], ["H", 0.3333, 0.0, 0.3384], ["H", 0.1667, 0.1667, 0.3384], ["H", 0.3333, 0.5, 0.3384], ["H", 0.5, 0.8333, 0.3384], ["H", 0.5, 0.3333, 0.3384], ["H", 0.6667, 0.6667, 0.3384], ["H", 0.8333, 0.0, 0.3384], ["H", 0.6667, 0.1667, 0.3384], ["H", 0.8333, 0.5, 0.3384], ["H", 0.0, 0.8333, 0.3384], ["H", 0.0, 0.3333, 0.3384], ["Si", 0.004, 0.5084, 0.0011], ["Si", 0.1696, 0.8355, 0.999], ["Si", 0.0023, 0.0025, 0.9998], ["Si", 0.1701, 0.3352, 0.0003], ["Si", 0.337, 0.6663, 0.9978], ["Si", 0.3363, 0.1676, 1.0], ["Si", 0.5016, 0.4995, 0.9994], ["Si", 0.6656, 0.8327, 0.0008], ["Si", 0.5026, 0.0024, 0.9991], ["Si", 0.6718, 0.3345, 0.0004], ["Si", 0.835, 0.6684, 0.9995], ["Si", 0.8304, 0.1641, 0.9999], ["C", 0.173, 0.6709, 0.0132], ["C", 0.3358, 0.001, 0.013], ["C", 0.1685, 0.1682, 0.0134], ["C", 0.3353, 0.5009, 0.0131], ["C", 0.4996, 0.8344, 0.013], ["C", 0.5031, 0.334, 0.0133], ["C", 0.6679, 0.6665, 0.0133], ["C", 0.8347, 0.0, 0.0134], ["C", 0.6671, 0.1663, 0.0139], ["C", 0.8353, 0.5033, 0.014], ["C", 0.002, 0.8351, 0.0129], ["C", 0.0007, 0.3348, 0.0123], ["Si", 0.1684, 0.6678, 0.0542], ["Si", 0.3339, 0.9999, 0.0542], ["Si", 0.167, 0.1669, 0.0545], ["Si", 0.3337, 0.5004, 0.0543], ["Si", 0.4992, 0.8334, 0.0542], ["Si", 0.5005, 0.3335, 0.0543], ["Si", 0.6669, 0.6664, 0.0544], ["Si", 0.8336, 1.0, 0.0545], ["Si", 0.6663, 0.1662, 0.0546], ["Si", 0.8335, 0.5008, 0.0547], ["Si", 0.0003, 0.8335, 0.0542], ["Si", 0.0001, 0.3335, 0.0542], ["C", 0.1667, 0.5, 0.068], ["C", 0.3333, 0.8333, 0.068], ["C", 0.1667, 1.0, 0.068], ["C", 0.3333, 0.3333, 0.068], ["C", 0.5, 0.6667, 0.068], ["C", 0.5, 0.1667, 0.068], ["C", 0.6667, 0.5, 0.068], ["C", 0.8333, 0.8333, 0.068], ["C", 0.6667, 1.0, 0.068], ["C", 0.8333, 0.3333, 0.068], ["C", 0.0, 0.6667, 0.068], ["C", 0.0, 0.1667, 0.068], ["Si", 0.1667, 0.5, 0.109], ["Si", 0.3333, 0.8333, 0.109], ["Si", 0.1667, 1.0, 0.109], ["Si", 0.3333, 0.3333, 0.109], ["Si", 0.5, 0.6667, 0.109], ["Si", 0.5, 0.1667, 0.109], ["Si", 0.6667, 0.5, 0.109], ["Si", 0.8333, 0.8333, 0.109], ["Si", 0.6667, 1.0, 0.109], ["Si", 0.8333, 0.3333, 0.109], ["Si", 0.0, 0.6667, 0.109], ["Si", 0.0, 0.1667, 0.109], ["C", 0.1667, 0.6667, 0.1227], ["C", 0.3333, 0.0, 0.1227], ["C", 0.1667, 0.1667, 0.1227], ["C", 0.3333, 0.5, 0.1227], ["C", 0.5, 0.8333, 0.1227], ["C", 0.5, 0.3333, 0.1227], ["C", 0.6667, 0.6667, 0.1227], ["C", 0.8333, 0.0, 0.1227], ["C", 0.6667, 0.1667, 0.1227], ["C", 0.8333, 0.5, 0.1227], ["C", 0.0, 0.8333, 0.1227], ["C", 0.0, 0.3333, 0.1227], ["Si", 0.1667, 0.6667, 0.1635], ["Si", 0.3333, 0.0, 0.1635], ["Si", 0.1667, 0.1667, 0.1635], ["Si", 0.3333, 0.5, 0.1635], ["Si", 0.5, 0.8333, 0.1635], ["Si", 0.5, 0.3333, 0.1635], ["Si", 0.6667, 0.6667, 0.1635], ["Si", 0.8333, 0.0, 0.1635], ["Si", 0.6667, 0.1667, 0.1635], ["Si", 0.8333, 0.5, 0.1635], ["Si", 0.0, 0.8333, 0.1635], ["Si", 0.0, 0.3333, 0.1635], ["C", 1.0, 0.5, 0.177], ["C", 0.1667, 0.8333, 0.177], ["C", 0.0, 0.0, 0.177], ["C", 0.1667, 0.3333, 0.177], ["C", 0.3333, 0.6667, 0.177], ["C", 0.3333, 0.1667, 0.177], ["C", 0.5, 0.5, 0.177], ["C", 0.6667, 0.8333, 0.177], ["C", 0.5, 1.0, 0.177], ["C", 0.6667, 0.3333, 0.177], ["C", 0.8333, 0.6667, 0.177], ["C", 0.8333, 0.1667, 0.177], ["Si", 1.0, 0.5, 0.218], ["Si", 0.1667, 0.8333, 0.218], ["Si", 0.0, 0.0, 0.218], ["Si", 0.1667, 0.3333, 0.218], ["Si", 0.3333, 0.6667, 0.218], ["Si", 0.3333, 0.1667, 0.218], ["Si", 0.5, 0.5, 0.218], ["Si", 0.6667, 0.8333, 0.218], ["Si", 0.5, 1.0, 0.218], ["Si", 0.6667, 0.3333, 0.218], ["Si", 0.8333, 0.6667, 0.218], ["Si", 0.8333, 0.1667, 0.218], ["C", 0.1667, 0.6667, 0.2317], ["C", 0.3333, 0.0, 0.2317], ["C", 0.1667, 0.1667, 0.2317], ["C", 0.3333, 0.5, 0.2317], ["C", 0.5, 0.8333, 0.2317], ["C", 0.5, 0.3333, 0.2317], ["C", 0.6667, 0.6667, 0.2317], ["C", 0.8333, 0.0, 0.2317], ["C", 0.6667, 0.1667, 0.2317], ["C", 0.8333, 0.5, 0.2317], ["C", 0.0, 0.8333, 0.2317], ["C", 0.0, 0.3333, 0.2317], ["H", 0.1667, 0.6667, 0.2548], ["H", 0.3333, 0.0, 0.2548], ["H", 0.1667, 0.1667, 0.2548], ["H", 0.3333, 0.5, 0.2548], ["H", 0.5, 0.8333, 0.2548], ["H", 0.5, 0.3333, 0.2548], ["H", 0.6667, 0.6667, 0.2548], ["H", 0.8333, 0.0, 0.2548], ["H", 0.6667, 0.1667, 0.2548], ["H", 0.8333, 0.5, 0.2548], ["H", 0.0, 0.8333, 0.2548], ["H", 0.0, 0.3333, 0.2548], ["O", 0.902, 0.5107, 0.9096], ["Y", 0.0064, 0.8472, 0.6603], ["O", 0.8287, 0.3144, 0.7941], ["O", 0.2166, 0.1462, 0.9037], ["Mg", 0.8431, 0.4966, 0.655], ["Mg", 0.1787, 0.9904, 0.8743], ["Y", 0.8476, 0.5201, 0.7789], ["O", 0.8226, 0.2189, 0.9064], ["Mg", 0.6776, 0.1556, 0.7688], ["O", 0.3567, 0.8808, 0.7372], ["O", 0.1676, 0.3454, 0.6284], ["Mg", 0.673, 0.3228, 0.7083], ["O", 0.8293, 0.315, 0.6836], ["Mg", 0.7362, 0.0408, 0.8854], ["O", 0.8313, 0.6666, 0.6297], ["O", 0.1727, 0.334, 0.9637], ["Mg", 0.8314, 0.0118, 0.6536], ["Mg", 0.3383, 0.0035, 0.6548], ["Mg", 0.3839, 0.0273, 0.7663], ["Mg", 0.8738, 0.2015, 0.8234], ["O", 0.7253, 0.0129, 0.8439], ["O", 0.7672, 0.6733, 0.9076], ["O", 0.6852, 0.3358, 0.9653], ["O", 0.4681, 0.4791, 0.9056], ["O", 0.3338, 0.8411, 0.6777], ["O", 0.5196, 0.9928, 0.7904], ["O", 0.8187, 0.8098, 0.6859], ["O", 0.3501, 0.661, 0.9622], ["Mg", 0.1733, 0.6716, 0.6509], ["Mg", 0.1617, 0.1789, 0.6485], ["Y", 0.5017, 0.53, 0.8248], ["O", 0.5039, 0.6701, 0.6782], ["O", 0.0475, 0.9668, 0.8439], ["O", 0.2681, 0.4073, 0.8005], ["O", 0.1901, 0.039, 0.6776], ["O", 0.0999, 0.8231, 0.902], ["O", 0.0025, 0.1675, 0.6779], ["Mg", 0.6699, 0.6901, 0.7683], ["O", 0.9663, 0.7161, 0.8067], ["O", 0.0009, 0.6612, 0.6802], ["O", 0.6614, 0.9899, 0.6802], ["O", 0.8599, 0.8592, 0.7711], ["Y", 0.9077, 0.6608, 0.8748], ["O", 0.5816, 0.7474, 0.8012], ["Mg", 0.3294, 0.5162, 0.6542], ["O", 0.0765, 0.5986, 0.8607], ["Mg", 0.8938, 0.0551, 0.7619], ["Mg", 0.1737, 0.8386, 0.8185], ["Mg", 0.031, 0.8402, 0.7701], ["O", 0.5286, 0.2268, 0.9144], ["Y", 0.6481, 0.4684, 0.9335], ["O", 0.3193, 0.3516, 0.6773], ["O", 0.9951, 0.007, 0.6285], ["Y", 0.8333, 0.8705, 0.8212], ["Mg", 0.5065, 0.8348, 0.9402], ["O", 0.7278, 0.481, 0.7373], ["O", 0.958, 0.104, 0.8023], ["O", 0.5022, 0.51, 0.6288], ["Y", 0.1755, 0.6822, 0.7131], ["Mg", 0.4214, 0.2881, 0.8896], ["O", 0.3288, 0.1638, 0.6281], ["O", 0.3381, 0.6742, 0.6281], ["O", 0.5416, 0.1964, 0.7459], ["O", 0.0007, 0.5019, 0.6293], ["Mg", 0.0118, 0.6755, 0.9396], ["O", 0.8373, 0.6711, 0.9632], ["Y", 0.1928, 0.5322, 0.8295], ["Mg", 0.674, 0.1638, 0.655], ["Y", 0.3294, 0.9996, 0.9323], ["Mg", 0.4874, 0.9946, 0.7052], ["Mg", 0.6619, 0.832, 0.7043], ["O", 0.0102, 0.527, 0.966], ["O", 0.5001, 0.4955, 0.964], ["O", 0.3281, 0.1603, 0.9647], ["O", 0.8355, 0.1722, 0.6294], ["O", 0.6879, 0.4973, 0.6798], ["O", 0.2752, 0.7297, 0.8041], ["Y", 0.1778, 0.1663, 0.8151], ["Mg", 0.9811, 0.4078, 0.8832], ["O", 0.5034, 0.0049, 0.6294], ["O", 0.6635, 0.8638, 0.907], ["O", 0.6236, 0.5028, 0.7885], ["O", 0.1721, 0.8385, 0.6288], ["O", 0.1681, 0.8366, 0.9635], ["Y", 0.488, 0.8794, 0.8313], ["Mg", 0.8754, 0.1828, 0.7085], ["O", 0.82, 0.1606, 0.9645], ["O", 0.0391, 0.3117, 0.8514], ["O", 0.1523, 0.4137, 0.9085], ["O", 0.2125, 0.0048, 0.7875], ["Mg", 0.6656, 0.6664, 0.6556], ["O", 0.4033, 0.6453, 0.8516], ["Mg", 0.3404, 0.4953, 0.938], ["O", 0.673, 0.8381, 0.6298], ["Mg", 0.6647, 0.1822, 0.9382], ["O", 0.2629, 0.5737, 0.741], ["O", 0.3585, 0.3639, 0.7379], ["O", 0.7077, 0.6667, 0.8503], ["Mg", 0.1741, 0.1685, 0.945], ["O", 0.3916, 0.8616, 0.9107], ["O", 0.5646, 0.7077, 0.7372], ["Mg", 0.0123, 0.35, 0.6581], ["Mg", 0.5312, 0.3734, 0.754], ["Y", 0.4293, 0.7659, 0.7658], ["O", 0.1745, 0.5256, 0.6781], ["Y", 0.4972, 0.336, 0.658], ["Mg", 0.1824, 0.2993, 0.8792], ["Y", 0.1881, 0.1938, 0.709], ["O", 0.3044, 0.9183, 0.8525], ["O", 0.508, 0.007, 0.9626], ["O", 0.5169, 0.1643, 0.6812], ["Mg", 0.2082, 0.3891, 0.7592], ["Mg", 0.5978, 0.673, 0.8862], ["Mg", 0.242, 0.7619, 0.8827], ["Y", 0.9856, 0.3488, 0.9413], ["Mg", 0.8447, 0.6378, 0.71], ["O", 0.3352, 0.2967, 0.8514], ["Mg", 0.4067, 0.5464, 0.7135], ["Mg", 0.4965, 0.8312, 0.6542], ["O", 0.0042, 0.6915, 0.7428], ["Y", 0.8218, 0.8513, 0.9367], ["O", 0.7398, 0.0627, 0.7397], ["O", 0.0052, 0.0103, 0.9636], ["O", 0.6755, 0.3335, 0.6293], ["O", 0.0448, 0.2168, 0.7398], ["O", 0.659, 0.8308, 0.9655]]}, "structure_after_r2scan": {"lattice_angstrom": [[9.228, 5.328, 0.0], [-9.228, 5.328, 0.0], [0.0, 0.0, 46.197]], "sites_fractional": [["Si", 0.9984, 0.4976, 0.5938], ["Si", 0.1659, 0.832, 0.5932], ["Si", 0.9964, 0.9986, 0.5927], ["Si", 0.1642, 0.3343, 0.5928], ["Si", 0.3329, 0.6663, 0.5927], ["Si", 0.3307, 0.1632, 0.5925], ["Si", 0.4985, 0.4995, 0.5929], ["Si", 0.666, 0.8318, 0.5938], ["Si", 0.4994, 0.9986, 0.5937], ["Si", 0.6667, 0.3306, 0.5935], ["Si", 0.8305, 0.6638, 0.5937], ["Si", 0.832, 0.166, 0.5937], ["C", 0.1649, 0.665, 0.5799], ["C", 0.3326, 0.998, 0.5796], ["C", 0.1647, 0.166, 0.5798], ["C", 0.3322, 0.4993, 0.5794], ["C", 0.5001, 0.8328, 0.5799], ["C", 0.4992, 0.3318, 0.5802], ["C", 0.6658, 0.6657, 0.5798], ["C", 0.8311, 0.999, 0.5798], ["C", 0.6655, 0.1648, 0.5798], ["C", 0.8324, 0.4986, 0.5801], ["C", 0.9983, 0.8318, 0.5802], ["C", 0.9976, 0.3321, 0.5796], ["Si", 0.1661, 0.6662, 0.5389], ["Si", 0.3333, 0.9995, 0.5388], ["Si", 0.1662, 0.1666, 0.5388], ["Si", 0.3331, 0.4999, 0.5387], ["Si", 0.5003, 0.8334, 0.5389], ["Si", 0.5001, 0.3331, 0.539], ["Si", 0.6666, 0.6666, 0.5389], ["Si", 0.8326, 0.9998, 0.5389], ["Si", 0.6665, 0.1662, 0.5389], ["Si", 0.8332, 0.4997, 0.539], ["Si", 0.9996, 0.8329, 0.539], ["Si", 0.9993, 0.3331, 0.5388], ["C", 0.1667, 0.5, 0.5252], ["C", 0.3333, 0.8333, 0.5252], ["C", 0.1667, 1.0, 0.5252], ["C", 0.3333, 0.3333, 0.5252], ["C", 0.5, 0.6667, 0.5252], ["C", 0.5, 0.1667, 0.5252], ["C", 0.6667, 0.5, 0.5252], ["C", 0.8333, 0.8333, 0.5252], ["C", 0.6667, 1.0, 0.5252], ["C", 0.8333, 0.3333, 0.5252], ["C", 0.0, 0.6667, 0.5252], ["C", 0.0, 0.1667, 0.5252], ["Si", 0.1667, 0.5, 0.4842], ["Si", 0.3333, 0.8333, 0.4842], ["Si", 0.1667, 1.0, 0.4842], ["Si", 0.3333, 0.3333, 0.4842], ["Si", 0.5, 0.6667, 0.4842], ["Si", 0.5, 0.1667, 0.4842], ["Si", 0.6667, 0.5, 0.4842], ["Si", 0.8333, 0.8333, 0.4842], ["Si", 0.6667, 1.0, 0.4842], ["Si", 0.8333, 0.3333, 0.4842], ["Si", 0.0, 0.6667, 0.4842], ["Si", 0.0, 0.1667, 0.4842], ["C", 0.1667, 0.6667, 0.4706], ["C", 0.3333, 0.0, 0.4706], ["C", 0.1667, 0.1667, 0.4706], ["C", 0.3333, 0.5, 0.4706], ["C", 0.5, 0.8333, 0.4706], ["C", 0.5, 0.3333, 0.4706], ["C", 0.6667, 0.6667, 0.4706], ["C", 0.8333, 0.0, 0.4706], ["C", 0.6667, 0.1667, 0.4706], ["C", 0.8333, 0.5, 0.4706], ["C", 0.0, 0.8333, 0.4706], ["C", 0.0, 0.3333, 0.4706], ["Si", 0.1667, 0.6667, 0.4297], ["Si", 0.3333, 0.0, 0.4297], ["Si", 0.1667, 0.1667, 0.4297], ["Si", 0.3333, 0.5, 0.4297], ["Si", 0.5, 0.8333, 0.4297], ["Si", 0.5, 0.3333, 0.4297], ["Si", 0.6667, 0.6667, 0.4297], ["Si", 0.8333, 0.0, 0.4297], ["Si", 0.6667, 0.1667, 0.4297], ["Si", 0.8333, 0.5, 0.4297], ["Si", 0.0, 0.8333, 0.4297], ["Si", 0.0, 0.3333, 0.4297], ["C", 1.0, 0.5, 0.4162], ["C", 0.1667, 0.8333, 0.4162], ["C", 0.0, 0.0, 0.4162], ["C", 0.1667, 0.3333, 0.4162], ["C", 0.3333, 0.6667, 0.4162], ["C", 0.3333, 0.1667, 0.4162], ["C", 0.5, 0.5, 0.4162], ["C", 0.6667, 0.8333, 0.4162], ["C", 0.5, 1.0, 0.4162], ["C", 0.6667, 0.3333, 0.4162], ["C", 0.8333, 0.6667, 0.4162], ["C", 0.8333, 0.1667, 0.4162], ["Si", 1.0, 0.5, 0.3752], ["Si", 0.1667, 0.8333, 0.3752], ["Si", 0.0, 0.0, 0.3752], ["Si", 0.1667, 0.3333, 0.3752], ["Si", 0.3333, 0.6667, 0.3752], ["Si", 0.3333, 0.1667, 0.3752], ["Si", 0.5, 0.5, 0.3752], ["Si", 0.6667, 0.8333, 0.3752], ["Si", 0.5, 1.0, 0.3752], ["Si", 0.6667, 0.3333, 0.3752], ["Si", 0.8333, 0.6667, 0.3752], ["Si", 0.8333, 0.1667, 0.3752], ["C", 0.1667, 0.6667, 0.3615], ["C", 0.3333, 0.0, 0.3615], ["C", 0.1667, 0.1667, 0.3615], ["C", 0.3333, 0.5, 0.3615], ["C", 0.5, 0.8333, 0.3615], ["C", 0.5, 0.3333, 0.3615], ["C", 0.6667, 0.6667, 0.3615], ["C", 0.8333, 0.0, 0.3615], ["C", 0.6667, 0.1667, 0.3615], ["C", 0.8333, 0.5, 0.3615], ["C", 0.0, 0.8333, 0.3615], ["C", 0.0, 0.3333, 0.3615], ["H", 0.1667, 0.6667, 0.3384], ["H", 0.3333, 0.0, 0.3384], ["H", 0.1667, 0.1667, 0.3384], ["H", 0.3333, 0.5, 0.3384], ["H", 0.5, 0.8333, 0.3384], ["H", 0.5, 0.3333, 0.3384], ["H", 0.6667, 0.6667, 0.3384], ["H", 0.8333, 0.0, 0.3384], ["H", 0.6667, 0.1667, 0.3384], ["H", 0.8333, 0.5, 0.3384], ["H", 0.0, 0.8333, 0.3384], ["H", 0.0, 0.3333, 0.3384], ["Si", 0.0029, 0.5055, 0.0014], ["Si", 0.1674, 0.8329, 0.9992], ["Si", 0.9995, 0.9993, 0.9998], ["Si", 0.1672, 0.3319, 1.0], ["Si", 0.3352, 0.6648, 0.9985], ["Si", 0.3353, 0.1655, 1.0], ["Si", 0.5005, 0.4977, 0.9996], ["Si", 0.6645, 0.8315, 0.0009], ["Si", 0.5014, 0.0002, 0.9993], ["Si", 0.6704, 0.3325, 0.001], ["Si", 0.8333, 0.6658, 0.9998], ["Si", 0.8297, 0.1634, 0.0], ["C", 0.1713, 0.6691, 0.0135], ["C", 0.3345, 0.9988, 0.013], ["C", 0.167, 0.1658, 0.0132], ["C", 0.3334, 0.4982, 0.013], ["C", 0.4987, 0.8328, 0.0132], ["C", 0.5018, 0.3324, 0.0134], ["C", 0.6665, 0.6651, 0.0134], ["C", 0.8333, 0.9988, 0.0135], ["C", 0.6658, 0.1644, 0.0141], ["C", 0.8344, 0.5013, 0.0142], ["C", 0.0004, 0.833, 0.013], ["C", 1.0, 0.3331, 0.0127], ["Si", 0.1682, 0.6676, 0.0543], ["Si", 0.3337, 0.9995, 0.0541], ["Si", 0.1666, 0.1665, 0.0543], ["Si", 0.3332, 0.4997, 0.0542], ["Si", 0.4991, 0.8332, 0.0542], ["Si", 0.5002, 0.3331, 0.0543], ["Si", 0.6666, 0.6661, 0.0544], ["Si", 0.8334, 0.9998, 0.0544], ["Si", 0.666, 0.1657, 0.0546], ["Si", 0.8334, 0.5006, 0.0547], ["Si", 1.0, 0.8332, 0.0542], ["Si", 0.0, 0.3332, 0.0542], ["C", 0.1667, 0.5, 0.068], ["C", 0.3333, 0.8333, 0.068], ["C", 0.1667, 1.0, 0.068], ["C", 0.3333, 0.3333, 0.068], ["C", 0.5, 0.6667, 0.068], ["C", 0.5, 0.1667, 0.068], ["C", 0.6667, 0.5, 0.068], ["C", 0.8333, 0.8333, 0.068], ["C", 0.6667, 1.0, 0.068], ["C", 0.8333, 0.3333, 0.068], ["C", 0.0, 0.6667, 0.068], ["C", 0.0, 0.1667, 0.068], ["Si", 0.1667, 0.5, 0.109], ["Si", 0.3333, 0.8333, 0.109], ["Si", 0.1667, 1.0, 0.109], ["Si", 0.3333, 0.3333, 0.109], ["Si", 0.5, 0.6667, 0.109], ["Si", 0.5, 0.1667, 0.109], ["Si", 0.6667, 0.5, 0.109], ["Si", 0.8333, 0.8333, 0.109], ["Si", 0.6667, 1.0, 0.109], ["Si", 0.8333, 0.3333, 0.109], ["Si", 0.0, 0.6667, 0.109], ["Si", 0.0, 0.1667, 0.109], ["C", 0.1667, 0.6667, 0.1227], ["C", 0.3333, 0.0, 0.1227], ["C", 0.1667, 0.1667, 0.1227], ["C", 0.3333, 0.5, 0.1227], ["C", 0.5, 0.8333, 0.1227], ["C", 0.5, 0.3333, 0.1227], ["C", 0.6667, 0.6667, 0.1227], ["C", 0.8333, 0.0, 0.1227], ["C", 0.6667, 0.1667, 0.1227], ["C", 0.8333, 0.5, 0.1227], ["C", 0.0, 0.8333, 0.1227], ["C", 0.0, 0.3333, 0.1227], ["Si", 0.1667, 0.6667, 0.1635], ["Si", 0.3333, 0.0, 0.1635], ["Si", 0.1667, 0.1667, 0.1635], ["Si", 0.3333, 0.5, 0.1635], ["Si", 0.5, 0.8333, 0.1635], ["Si", 0.5, 0.3333, 0.1635], ["Si", 0.6667, 0.6667, 0.1635], ["Si", 0.8333, 0.0, 0.1635], ["Si", 0.6667, 0.1667, 0.1635], ["Si", 0.8333, 0.5, 0.1635], ["Si", 0.0, 0.8333, 0.1635], ["Si", 0.0, 0.3333, 0.1635], ["C", 1.0, 0.5, 0.177], ["C", 0.1667, 0.8333, 0.177], ["C", 0.0, 0.0, 0.177], ["C", 0.1667, 0.3333, 0.177], ["C", 0.3333, 0.6667, 0.177], ["C", 0.3333, 0.1667, 0.177], ["C", 0.5, 0.5, 0.177], ["C", 0.6667, 0.8333, 0.177], ["C", 0.5, 1.0, 0.177], ["C", 0.6667, 0.3333, 0.177], ["C", 0.8333, 0.6667, 0.177], ["C", 0.8333, 0.1667, 0.177], ["Si", 1.0, 0.5, 0.218], ["Si", 0.1667, 0.8333, 0.218], ["Si", 0.0, 0.0, 0.218], ["Si", 0.1667, 0.3333, 0.218], ["Si", 0.3333, 0.6667, 0.218], ["Si", 0.3333, 0.1667, 0.218], ["Si", 0.5, 0.5, 0.218], ["Si", 0.6667, 0.8333, 0.218], ["Si", 0.5, 1.0, 0.218], ["Si", 0.6667, 0.3333, 0.218], ["Si", 0.8333, 0.6667, 0.218], ["Si", 0.8333, 0.1667, 0.218], ["C", 0.1667, 0.6667, 0.2317], ["C", 0.3333, 0.0, 0.2317], ["C", 0.1667, 0.1667, 0.2317], ["C", 0.3333, 0.5, 0.2317], ["C", 0.5, 0.8333, 0.2317], ["C", 0.5, 0.3333, 0.2317], ["C", 0.6667, 0.6667, 0.2317], ["C", 0.8333, 0.0, 0.2317], ["C", 0.6667, 0.1667, 0.2317], ["C", 0.8333, 0.5, 0.2317], ["C", 0.0, 0.8333, 0.2317], ["C", 0.0, 0.3333, 0.2317], ["H", 0.1667, 0.6667, 0.2548], ["H", 0.3333, 0.0, 0.2548], ["H", 0.1667, 0.1667, 0.2548], ["H", 0.3333, 0.5, 0.2548], ["H", 0.5, 0.8333, 0.2548], ["H", 0.5, 0.3333, 0.2548], ["H", 0.6667, 0.6667, 0.2548], ["H", 0.8333, 0.0, 0.2548], ["H", 0.6667, 0.1667, 0.2548], ["H", 0.8333, 0.5, 0.2548], ["H", 0.0, 0.8333, 0.2548], ["H", 0.0, 0.3333, 0.2548], ["O", 0.88, 0.4867, 0.9123], ["Y", 0.999, 0.8374, 0.6596], ["O", 0.8119, 0.3068, 0.7936], ["O", 0.2176, 0.1034, 0.9071], ["Mg", 0.8372, 0.4881, 0.6543], ["Mg", 0.1548, 0.958, 0.876], ["Y", 0.8245, 0.5101, 0.7772], ["O", 0.8145, 0.2014, 0.9063], ["Mg", 0.6555, 0.1448, 0.7688], ["O", 0.3361, 0.8735, 0.7373], ["O", 0.1621, 0.338, 0.6283], ["Mg", 0.6657, 0.3154, 0.7073], ["O", 0.8232, 0.3064, 0.6835], ["Mg", 0.697, 0.0215, 0.8868], ["O", 0.8262, 0.6595, 0.6294], ["O", 0.1669, 0.3278, 0.9631], ["Mg", 0.8263, 0.0049, 0.6529], ["Mg", 0.3324, 0.994, 0.6548], ["Mg", 0.3606, 0.0191, 0.767], ["Mg", 0.831, 0.1741, 0.8233], ["O", 0.6779, 0.0109, 0.8462], ["O", 0.7518, 0.6565, 0.9083], ["O", 0.6827, 0.3316, 0.9659], ["O", 0.4391, 0.4682, 0.9049], ["O", 0.3292, 0.8324, 0.678], ["O", 0.4977, 0.9831, 0.7908], ["O", 0.8104, 0.797, 0.6861], ["O", 0.347, 0.6595, 0.9629], ["Mg", 0.1707, 0.6638, 0.6515], ["Mg", 0.157, 0.1715, 0.6487], ["Y", 0.4738, 0.5123, 0.8229], ["O", 0.4965, 0.659, 0.6772], ["O", 0.0263, 0.9422, 0.8453], ["O", 0.2385, 0.3889, 0.8002], ["O", 0.1815, 0.0259, 0.6782], ["O", 0.0777, 0.7883, 0.9025], ["O", 0.9939, 0.1571, 0.678], ["Mg", 0.64, 0.6772, 0.7666], ["O", 0.9404, 0.7062, 0.8057], ["O", 0.9939, 0.6515, 0.6798], ["O", 0.6597, 0.9826, 0.6805], ["O", 0.8351, 0.8367, 0.7684], ["Y", 0.8883, 0.6288, 0.8767], ["O", 0.5526, 0.7295, 0.8011], ["Mg", 0.3255, 0.5056, 0.6529], ["O", 0.0448, 0.5656, 0.8602], ["Mg", 0.8688, 0.0363, 0.7624], ["Mg", 0.1493, 0.8397, 0.8183], ["Mg", 0.0147, 0.8317, 0.7681], ["O", 0.5277, 0.2254, 0.9142], ["Y", 0.6392, 0.4535, 0.934], ["O", 0.308, 0.336, 0.6764], ["O", 0.9913, 0.0009, 0.6285], ["Y", 0.8204, 0.8318, 0.8191], ["Mg", 0.5007, 0.8277, 0.9403], ["O", 0.7095, 0.4696, 0.736], ["O", 0.9108, 0.0661, 0.8041], ["O", 0.4969, 0.5018, 0.6286], ["Y", 0.1605, 0.6745, 0.7135], ["Mg", 0.3969, 0.2657, 0.8905], ["O", 0.3229, 0.1551, 0.6282], ["O", 0.3332, 0.6672, 0.6281], ["O", 0.5199, 0.1858, 0.7462], ["O", 0.9988, 0.4961, 0.6296], ["Mg", 0.0032, 0.6658, 0.9407], ["O", 0.833, 0.6665, 0.9636], ["Y", 0.1444, 0.5127, 0.8235], ["Mg", 0.6685, 0.1561, 0.6546], ["Y", 0.3246, 0.991, 0.9324], ["Mg", 0.4777, 0.9863, 0.7061], ["Mg", 0.6475, 0.814, 0.7033], ["O", 0.0102, 0.5226, 0.9664], ["O", 0.4978, 0.4924, 0.9642], ["O", 0.3281, 0.158, 0.9648], ["O", 0.8312, 0.1662, 0.6294], ["O", 0.6816, 0.488, 0.679], ["O", 0.2468, 0.7219, 0.8028], ["Y", 0.1283, 0.1684, 0.8234], ["Mg", 0.9664, 0.3716, 0.8808], ["O", 0.4995, 0.998, 0.6294], ["O", 0.6512, 0.8473, 0.9076], ["O", 0.602, 0.4935, 0.7867], ["O", 0.1679, 0.8311, 0.629], ["O", 0.164, 0.8315, 0.9636], ["Y", 0.4576, 0.8643, 0.8311], ["Mg", 0.8548, 0.1612, 0.7077], ["O", 0.8197, 0.1621, 0.9648], ["O", 0.0194, 0.2904, 0.8463], ["O", 0.1461, 0.4275, 0.907], ["O", 0.1858, 0.9934, 0.7873], ["Mg", 0.6591, 0.6568, 0.6549], ["O", 0.3469, 0.6048, 0.8514], ["Mg", 0.3352, 0.4924, 0.9411], ["O", 0.6689, 0.8317, 0.6297], ["Mg", 0.6623, 0.1773, 0.9393], ["O", 0.2343, 0.5596, 0.7428], ["O", 0.3407, 0.3591, 0.7363], ["O", 0.6796, 0.6424, 0.8499], ["Mg", 0.1697, 0.1579, 0.945], ["O", 0.3841, 0.85, 0.9095], ["O", 0.5352, 0.699, 0.7361], ["Mg", 0.0081, 0.3419, 0.6587], ["Mg", 0.5107, 0.3631, 0.752], ["Y", 0.4049, 0.7566, 0.7658], ["O", 0.1763, 0.5178, 0.6794], ["Y", 0.4897, 0.3266, 0.6577], ["Mg", 0.2747, 0.4315, 0.8775], ["Y", 0.174, 0.1796, 0.709], ["O", 0.2757, 0.8906, 0.8532], ["O", 0.5059, 0.002, 0.9627], ["O", 0.5112, 0.1554, 0.6811], ["Mg", 0.188, 0.3706, 0.7586], ["Mg", 0.5955, 0.662, 0.8871], ["Mg", 0.2227, 0.7315, 0.8831], ["Y", 0.9786, 0.3482, 0.9398], ["Mg", 0.8312, 0.6284, 0.7089], ["O", 0.3286, 0.3066, 0.8529], ["Mg", 0.3741, 0.5371, 0.7116], ["Mg", 0.4915, 0.8237, 0.6539], ["O", 0.9863, 0.6773, 0.7421], ["Y", 0.8157, 0.8418, 0.9369], ["O", 0.7189, 0.0533, 0.7401], ["O", 0.9985, 0.0033, 0.9637], ["O", 0.6705, 0.3264, 0.6292], ["O", 0.0258, 0.1926, 0.7402], ["O", 0.6575, 0.8289, 0.9656]]}, "definitions": "The barrier for holes is the channel's valence edge less the insulator's, and that for electrons is the insulator's conduction edge less the channel's. By our own rule, the glass's valence edge passes over one filled level for every 20 anions, which in oxides usually puts it 0.2 to 0.7 eV under the highest, and with nitrogen can put it further. Its conduction edge passes over up to as many empty levels that are spread over fewer than ten atoms.", "run_times": ["r²SCAN and HSE06 on the channel's crystal (8 atoms): 8 s on 16 vCPUs (Intel Xeon).", "melt, quench and vibrations of the glass with PET-MAD, 6 runs (116 atoms): 1,567 to 2,259 s each on 4 vCPUs (AMD EPYC).", "r²SCAN relaxation of the glass in the DFT code, 6 runs (116 atoms): 139 to 597 s each on 16 vCPUs (AMD EPYC, Intel Xeon).", "levels of the glass in the DFT code, once with HSE06 and twice with dielectric-dependent PBE0, 6 runs (116 atoms): 293 to 658 s each on 16 vCPUs (AMD EPYC, Intel Xeon).", "melt and quench of the insulator on the channel with PET-MAD, 10 runs (294 atoms): 910 to 2,011 s each on 16 vCPUs (AMD EPYC, Intel Xeon).", "r²SCAN relaxation of the stack in the DFT code, 10 runs (390 atoms): 191 to 438 s each on 16 vCPUs (AMD EPYC, Intel Xeon)."]}